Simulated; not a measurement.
{"formula": "C8H6Cl2HgN4", "space_group": "P2/c", "property": "Bader charges", "method": {"name": "r²SCAN+rVV10, with Bader's analysis of the density", "program": "our DFT code", "known_error": "In our tests on over 100 crystals, our DFT code's and VASP's mean charges of an element differed by 0.01 e in the median, and by about 0.3 e at most, in perchlorates, where our DFT code's match a calculation with all the electrons."}, "notes": ["Sites are numbered by element in the order of the structure's list, and are given only where an element's atoms differ by 0.05 e or more.", "A Bader charge is not an oxidation state: in a salt it's usually smaller, and in an alloy it also counts how the atoms share the space.", "Our own script averages the atoms' charges, and gives any maximum of the density on a bond between two like atoms of a non-metal or metalloid to those atoms.", "The values leave out spin–orbit coupling.", "The remaining notes are on the crystal's structure and ground state.", "The gap in r²SCAN+rVV10 is typically 20 to 30% too narrow, by our tests."], "values": {"mean_charges_e": {"Hg": 0.97, "C": 0.57, "N": -1.29, "H": 0.13, "Cl": -0.58}, "charges_of_unlike_sites_e": {"C1": 1.16, "C2": 0.56, "C3": -0.01, "C4": 0.57}, "mean_basin_volumes_Å3": {"Hg": 19.1, "C": 8.9, "N": 15.0, "H": 5.7, "Cl": 29.7}}, "structure": {"cell": {"a": 10.122, "b": 3.717, "c": 12.96, "beta": 90.19}, "sites": [["Hg", "2e", 0, 0.1091, 0.25], ["C", "4g", 0.241, 0.1007, 0.5801], ["C", "4g", 0.3197, 0.0244, 0.242], ["C", "4g", 0.4446, 0.0948, 0.7136], ["C", "4g", 0.4577, 0.2165, 0.6121], ["N", "4g", 0.2193, 0.0212, 0.1753], ["N", "4g", 0.357, 0.2194, 0.5455], ["H", "4g", 0.1576, 0.1058, 0.5275], ["H", "4g", 0.2993, 0.1266, 0.319], ["H", "4g", 0.4484, 0.3206, 0.9158], ["Cl", "4g", 0.0911, 0.4077, 0.8785]], "relaxed_in": "r²SCAN+rVV10", "starting_structure": "a measured one from the Crystallography Open Database"}, "ground_state": {"method": "r²SCAN+rVV10", "program": "our DFT code", "energy_above_hull_meV_per_atom": 270, "magnetic_order": "none"}, "notes_on_the_results": {"notes": ["The remaining notes are on the crystal's structure and ground state.", "The crystal's relaxation began in space group P-1 with 42 atoms in the primitive cell, and ended within 0.03 Å of the higher symmetry of space group P2/c."]}, "run_times": {"this_property": ["Our DFT code, r²SCAN+rVV10 single point with Bader charges (42 atoms, 80 k-points): 31 s on 16 vCPUs (AMD EPYC)."]}}